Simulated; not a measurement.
{"material": "amorphous SiO₂/largely crystalline HfO₂ with an oxide layer of Rb", "family": "dipole layers between amorphous silica and largely crystalline hafnia", "design": {"dopant": "Rb", "codopant": null, "share": 50}, "added_cations_1e14_per_cm2": {"Rb": 7.26}, "method": "Learned potentials made this structure. NEP89 quenched the two films, and PET-MAD relaxed them, and then, with every mass set to 25 u, melted the middle of the stack at 5000 K, held it at 3200 K for 4.5 ps, cooled it to 1400 K in 9 ps and then to 100 K, and relaxed it. r²SCAN at 500 eV (PAW, Γ point, dipole correction) then relaxed it for up to 12 steps, towards 0.12 eV/Å. Atoms tagged 0 stayed where the potentials put them, and those tagged 2 moved as one body. The undoped stacks' and crystalline oxides' values were calculated beforehand in the DFT code, with the same PAW files. A threshold shift is the vacuum step of a blank, which is the same stack with a layer of HfO₂, less this stack's.", "check_against_measurements": "This method missed its check: for six elements, differences between mean shifts were 0.32 V off, where 0.25 was allowed and predicting no change gives 0.44. That supports a large change's direction, and not its size. The other quantities are unchecked. No measured shift was compared for Rb.", "limits": "There is no silicon channel, gate metal or fixed charge, and the layer was put at the interface by hand. The potentials have no explicit long-range electrostatics. PET-MAD's energies favour large dipoles more than r²SCAN's do, so it probably exaggerates differences between layers. The slab's free faces can set its gap. The melt's height is fixed by an assumed volume for each oxide, which the added thickness mostly repeats.", "note": "This is one small glass. Its step scatters from glass to glass by 0.6 to 1.2 V, depending on the layer, so only the mean of many is a prediction. A state's shares are as the DFT code divides it among the atoms, and another division would give other shares.", "zero_of_the_shifts": "The blank only adds HfO₂ to HfO₂, which should shift nothing, yet its vacuum step lies 0.26 ± 0.05 V from that of the stack with no layer, for an unknown cause. So the zero of these shifts is unsure by about that much, and those from the blank were mostly more negative than the measured ones.", "threshold_shift_of_all_cells_V": {"mean": -2.166, "standard_error": 0.126, "cells": 112, "mean_from_the_stack_with_no_layer": -1.906}, "r2SCAN": {"vacuum_step_hafnia_less_silica_eV": 2.685, "slab_gap_eV": 1.431, "highest_filled_state_shares": {"O": 0.93, "Si": 0.0, "Hf": 0.05, "Rb": 0.02}, "lowest_empty_state_shares": {"O": 0.69, "Si": 0.23, "Hf": 0.0, "Rb": 0.08}, "threshold_shift_V": -3.458, "largest_force_left_eV_per_angstrom": 0.238, "dopants": {"Rb": {"effective_coordination_number": 4.02, "oxygen_bond_angstrom": 2.812, "share_of_its_oxygens_on_Si": 0.38, "share_of_its_oxygens_on_Hf": 0.62}}, "Si_O_Si_bridges": 47, "oxygens_on_one_Si": 2, "O_O_bonds": 0}, "structure_from_the_learned_potentials": {"cell_angstrom": [10.5, 10.5, 30.0], "elements": "O O O O O O Si O O O O Si O Si O O O O O O Si Si O O O Si O O Si Si O O Si O O O Si Si O O O Si O Si O Si O O O O O Si Si Si O O Si Si O Si O Si O Si O O O Si O O O Si O O O Hf O O O Hf Hf Hf O O O Hf Hf O O O O O O O O O O O Hf O O Hf O Hf O Hf O O Hf Hf O O Hf O O Hf Hf Hf O O O O O Hf Hf Hf O O O O O O Hf O O O Hf Hf O O Hf Hf O O Rb Rb Rb Rb Rb Rb O O Rb Rb O O", "tags": "100011010110110101000100011010111101001101001011100110001101101100100010121122221211212212122221111112212112212121122112222121111212211211122212111111111111", "positions_angstrom": [[0.358, 5.96, 12.876], [0.661, 9.747, 8.442], [6.392, 0.08, 6.177], [7.056, 6.276, 8.067], [1.139, 0.809, 13.205], [6.568, 4.453, 9.933], [3.548, 4.322, 8.688], [9.756, 2.053, 14.607], [1.014, 5.761, 5.819], [2.581, 8.369, 10.031], [6.292, 7.994, 13.459], [2.032, 4.522, 6.118], [3.918, 7.008, 11.854], [6.546, 9.367, 10.228], [0.21, 8.219, 6.324], [8.631, 2.126, 9.74], [8.786, 9.761, 7.166], [3.629, 5.368, 9.898], [6.623, 9.384, 8.591], [3.448, 2.837, 9.336], [7.683, 5.137, 8.998], [3.689, 8.496, 11.243], [4.848, 4.446, 7.719], [6.923, 8.059, 6.241], [3.56, 4.6, 5.466], [10.296, 6.17, 9.785], [5.004, 4.464, 11.994], [0.083, 6.417, 8.23], [1.787, 9.727, 9.573], [8.781, 2.547, 8.191], [7.268, 8.093, 10.915], [2.56, 4.718, 12.27], [1.425, 9.935, 12.412], [3.017, 9.514, 12.369], [0.452, 0.403, 6.063], [0.435, 3.255, 12.475], [10.4, 6.648, 6.62], [6.131, 1.59, 6.744], [0.703, 4.976, 10.438], [8.828, 7.631, 12.938], [1.228, 3.154, 5.669], [0.953, 4.699, 12.022], [7.602, 1.926, 7.303], [0.953, 1.858, 6.63], [10.494, 7.471, 10.756], [5.069, 4.354, 6.112], [8.762, 5.76, 10.016], [4.992, 9.266, 10.71], [7.116, 2.859, 11.856], [2.431, 1.623, 7.239], [10.278, 2.245, 7.684], [10.335, 1.888, 13.182], [8.004, 1.64, 11.131], [3.51, 1.493, 8.432], [5.62, 2.829, 5.792], [5.017, 1.381, 7.898], [7.27, 7.359, 12.432], [6.575, 4.398, 11.555], [8.871, 6.285, 6.134], [3.791, 5.435, 11.498], [1.005, 10.269, 10.885], [7.275, 6.494, 6.475], [7.244, 5.688, 12.234], [10.304, 7.42, 12.375], [2.263, 4.556, 7.73], [8.531, 4.134, 8.059], [7.069, 0.317, 10.875], [10.399, 9.663, 6.996], [6.222, 5.468, 5.72], [3.064, 0.186, 9.241], [0.664, 8.641, 13.033], [7.186, 9.444, 7.056], [9.374, 1.421, 18.818], [4.023, 10.26, 24.522], [3.861, 9.181, 20.534], [9.258, 8.078, 20.404], [9.26, 2.613, 22.52], [7.52, 7.82, 24.476], [7.526, 10.262, 24.524], [5.771, 3.861, 24.104], [5.976, 2.625, 20.315], [7.522, 1.202, 22.999], [0.459, 1.442, 20.922], [7.532, 9.174, 20.416], [4.021, 2.567, 24.471], [0.459, 0.068, 19.363], [4.026, 6.447, 22.998], [9.273, 0.083, 22.71], [4.205, 5.647, 16.887], [4.02, 5.01, 24.53], [4.097, 1.655, 20.663], [2.266, 2.607, 22.519], [0.526, 5.007, 24.534], [9.268, 7.861, 22.519], [5.775, 0.084, 22.707], [3.078, 3.948, 19.151], [0.452, 6.675, 20.842], [5.908, 6.867, 18.883], [2.212, 2.713, 20.359], [7.533, 3.946, 20.847], [6.356, 1.734, 18.595], [5.775, 9.112, 24.096], [5.768, 2.61, 22.516], [4.085, 5.644, 18.779], [7.521, 5.012, 24.534], [9.225, 2.788, 20.334], [7.578, 1.409, 20.866], [0.516, 2.565, 24.475], [9.27, 3.862, 24.109], [5.687, 8.234, 20.37], [5.774, 5.331, 22.714], [5.63, 9.66, 18.871], [7.523, 6.45, 23.004], [0.513, 9.207, 20.82], [7.628, 10.126, 16.853], [2.276, 9.109, 24.097], [0.526, 6.444, 23.002], [7.55, 0.04, 18.719], [5.709, 4.303, 19.134], [2.282, 7.856, 22.512], [7.515, 2.569, 24.477], [4.03, 7.818, 24.47], [9.274, 5.335, 22.722], [2.214, 7.954, 20.365], [4.022, 1.198, 22.997], [0.282, 5.469, 18.887], [9.1, 6.703, 18.878], [7.546, 6.71, 20.963], [9.472, 9.354, 18.766], [0.531, 7.815, 24.469], [4.004, 6.66, 20.813], [2.274, 5.329, 22.712], [9.274, 9.114, 24.102], [8.934, 4.2, 18.805], [0.448, 5.172, 17.022], [0.524, 10.256, 24.528], [7.418, 5.429, 19.461], [3.741, 0.063, 18.806], [2.047, 9.349, 18.739], [2.271, 0.081, 22.708], [0.522, 1.197, 23.001], [2.272, 3.861, 24.104], [2.035, 1.399, 18.871], [5.775, 7.86, 22.512], [7.623, 10.383, 14.252], [5.416, 8.387, 16.363], [2.162, 6.734, 15.77], [4.673, 2.895, 16.696], [1.221, 2.614, 16.535], [8.192, 2.863, 16.626], [9.208, 1.257, 12.136], [3.904, 0.286, 16.948], [3.96, 1.775, 12.012], [9.275, 7.937, 16.47], [0.532, 3.88, 20.187], [2.152, 6.587, 18.836]]}, "structure_after_r2SCAN": {"cell_angstrom": [10.5, 10.5, 30.0], "elements": "O O O O O O Si O O O O Si O Si O O O O O O Si Si O O O Si O O Si Si O O Si O O O Si Si O O O Si O Si O Si O O O O O Si Si Si O O Si Si O Si O Si O Si O O O Si O O O Si O O O Hf O O O Hf Hf Hf O O O Hf Hf O O O O O O O O O O O Hf O O Hf O Hf O Hf O O Hf Hf O O Hf O O Hf Hf Hf O O O O O Hf Hf Hf O O O O O O Hf O O O Hf Hf O O Hf Hf O O Rb Rb Rb Rb Rb Rb O O Rb Rb O O", "tags": "100011010110110101000100011010111101001101001011100110001101101100100010121122221211212212122221111112212112212121122112222121111212211211122212111111111111", "positions_angstrom": [[0.394, 5.964, 12.848], [0.661, 9.747, 8.442], [6.392, 0.08, 6.177], [7.056, 6.276, 8.067], [1.151, 0.83, 13.171], [6.565, 4.437, 9.908], [3.548, 4.322, 8.688], [9.702, 1.96, 14.61], [1.014, 5.761, 5.819], [2.572, 8.364, 10.024], [6.276, 7.964, 13.378], [2.032, 4.522, 6.118], [3.863, 6.974, 11.855], [6.544, 9.342, 10.236], [0.21, 8.219, 6.324], [8.609, 2.095, 9.721], [8.786, 9.761, 7.166], [3.638, 5.377, 9.883], [6.623, 9.384, 8.591], [3.448, 2.837, 9.336], [7.683, 5.137, 8.998], [3.678, 8.472, 11.249], [4.848, 4.446, 7.719], [6.923, 8.059, 6.241], [3.56, 4.6, 5.466], [10.302, 6.154, 9.792], [4.996, 4.429, 11.972], [0.083, 6.417, 8.23], [1.792, 9.728, 9.582], [8.781, 2.547, 8.191], [7.298, 8.056, 10.858], [2.546, 4.633, 12.22], [1.425, 9.945, 12.402], [3.019, 9.516, 12.356], [0.452, 0.403, 6.063], [0.36, 3.258, 12.501], [10.4, 6.648, 6.62], [6.131, 1.59, 6.744], [0.671, 4.935, 10.432], [8.832, 7.575, 12.889], [1.228, 3.154, 5.669], [0.933, 4.665, 12.029], [7.602, 1.926, 7.303], [0.953, 1.858, 6.63], [10.51, 7.46, 10.738], [5.069, 4.354, 6.112], [8.759, 5.771, 9.999], [4.992, 9.184, 10.674], [7.134, 2.841, 11.837], [2.431, 1.623, 7.239], [10.278, 2.245, 7.684], [10.307, 1.86, 13.198], [8.001, 1.599, 11.134], [3.51, 1.493, 8.432], [5.62, 2.829, 5.792], [5.017, 1.381, 7.898], [7.278, 7.326, 12.382], [6.566, 4.359, 11.534], [8.871, 6.285, 6.134], [3.772, 5.399, 11.499], [0.996, 10.265, 10.873], [7.275, 6.494, 6.475], [7.24, 5.651, 12.198], [10.323, 7.413, 12.365], [2.263, 4.556, 7.73], [8.531, 4.134, 8.059], [7.061, 0.288, 10.86], [10.399, 9.663, 6.996], [6.222, 5.468, 5.72], [3.064, 0.186, 9.241], [0.643, 8.661, 13.003], [7.186, 9.444, 7.056], [8.35, 1.23, 18.812], [2.995, 10.082, 24.502], [2.864, 9.058, 20.502], [8.243, 7.926, 20.39], [8.231, 2.435, 22.501], [6.491, 7.641, 24.457], [6.497, 10.084, 24.505], [4.742, 3.682, 24.085], [4.959, 2.457, 20.337], [6.494, 1.024, 22.98], [-0.576, 1.248, 20.89], [6.523, 9.021, 20.335], [2.993, 2.389, 24.452], [-0.548, -0.101, 19.295], [2.997, 6.269, 22.979], [8.244, -0.095, 22.691], [3.03, 5.309, 16.839], [2.992, 4.832, 24.51], [3.074, 1.466, 20.573], [1.237, 2.428, 22.5], [-0.502, 4.828, 24.514], [8.239, 7.682, 22.499], [4.746, -0.094, 22.688], [2.013, 3.848, 19.266], [-0.562, 6.511, 20.801], [4.891, 6.698, 18.798], [1.15, 2.53, 20.38], [6.495, 3.777, 20.863], [5.447, 1.61, 18.621], [4.747, 8.934, 24.077], [4.74, 2.432, 22.497], [3.063, 5.465, 18.766], [6.492, 4.833, 24.514], [8.184, 2.586, 20.351], [6.556, 1.228, 20.858], [-0.512, 2.386, 24.455], [8.241, 3.683, 24.089], [4.675, 8.068, 20.328], [4.746, 5.153, 22.695], [4.612, 9.512, 18.792], [6.494, 6.272, 22.985], [-0.49, 9.042, 20.746], [6.628, 10.094, 16.753], [1.248, 8.931, 24.077], [-0.502, 6.266, 22.982], [6.569, -0.102, 18.678], [4.655, 4.126, 19.147], [1.253, 7.678, 22.493], [6.487, 2.39, 24.457], [3.001, 7.639, 24.45], [8.246, 5.156, 22.702], [1.229, 7.818, 20.353], [2.994, 1.02, 22.977], [-0.749, 5.297, 18.966], [8.066, 6.508, 18.919], [6.478, 6.572, 20.935], [8.474, 9.154, 18.669], [-0.497, 7.637, 24.449], [3.01, 6.521, 20.753], [1.246, 5.15, 22.692], [8.245, 8.935, 24.082], [7.906, 4.026, 18.84], [-0.633, 5.057, 17.052], [-0.504, 10.078, 24.508], [6.377, 5.242, 19.49], [2.747, -0.009, 18.809], [1.093, 9.213, 18.656], [1.242, -0.098, 22.688], [-0.507, 1.018, 22.982], [1.244, 3.682, 24.085], [0.978, 1.276, 18.836], [4.747, 7.681, 22.493], [7.93, 10.152, 14.485], [4.405, 8.607, 16.247], [1.056, 6.994, 16.199], [4.414, 2.768, 16.678], [1.118, 2.968, 16.635], [8.029, 2.787, 16.59], [9.219, 1.219, 12.106], [2.968, 0.451, 16.957], [3.848, 1.904, 13.023], [7.858, 7.451, 16.545], [-0.518, 3.698, 20.22], [1.143, 6.442, 18.832]]}, "run_times": ["melt and quench of 2 cells with the learned potential PET-MAD, 64 runs (156 atoms): 2,021 to 5,232 s each on 4 vCPUs (AMD EPYC, Intel Xeon).", "r²SCAN relaxation, 121 runs (156 atoms): 140 to 1,164 s each on 16 vCPUs (AMD EPYC, Intel Xeon).", "HSE06 single point, 4 runs (156 atoms): 389 to 1,005 s each on 16 vCPUs (AMD EPYC, Intel Xeon)."]}